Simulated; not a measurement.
{"formula": "Zn5Ge", "space_group": "Cmmm", "property": "Bader charges", "method": {"name": "r²SCAN, with Bader's analysis of the density", "program": "our DFT code", "known_error": "In our tests on over 100 crystals, our DFT code's and VASP's mean charges of an element differed by 0.01 e in the median, and by about 0.3 e at most, in perchlorates, where our DFT code's match a calculation with all the electrons."}, "notes": ["Sites are numbered by element in the order of the structure's list, and are given only where an element's atoms differ by 0.05 e or more.", "A Bader charge is not an oxidation state: in a salt it's usually smaller, and in an alloy it also counts how the atoms share the space.", "Our own script averages the atoms' charges, and gives any maximum of the density on a bond between two like atoms of a non-metal or metalloid to those atoms.", "Electrons between the atoms, as in an electride, count as an atom's unless the density has a maximum there."], "values": {"mean_charges_e": {"Zn": 0.08, "Ge": -0.42}, "charges_of_unlike_sites_e": {"Zn1": 0.15, "Zn2": 0.07, "Zn3": 0.07}, "mean_basin_volumes_Å3": {"Zn": 14.4, "Ge": 19.1}}, "structure": {"cell": {"a": 3.918, "b": 11.859, "c": 3.916}, "sites": [["Zn", "2a", 0, 0, 0], ["Zn", "4i", 0, 0.3285, 0], ["Zn", "4j", 0, 0.1714, 0.5], ["Ge", "2c", 0.5, 0, 0.5]], "relaxed_in": "r²SCAN", "starting_structure": "a calculated one from the Alexandria database"}, "ground_state": {"method": "r²SCAN", "program": "our DFT code", "energy_above_hull_meV_per_atom": 130, "magnetic_order": "none"}, "run_times": {"this_property": ["Our DFT code, r²SCAN single point with Bader charges (6 atoms, 972 k-points): 29 s on 4 vCPUs (Intel Xeon)."]}}